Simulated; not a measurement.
{"material": "Au(001) on HfO₂(001) (tetragonal zirconia structure)", "family": "metal films on oxides and halides", "design": {"metal": "Au(001)", "substrate": "t-HfO2(001)"}, "interface": "Au(001) on HfO₂(001) (tetragonal zirconia structure)", "metal_structure": "fcc", "model": "A clean film on a clean face, at 0 K. It is strained to a common cell with at least six of its atoms to a layer, and never to a smaller one or a multiple of that, even where the two lattices match, so it usually meets the face at many different sites. The work of adhesion is the work to part them, or twice the metal's surface energy if that is less. The contact angle follows from it by the Young–Dupré equation.", "method": "r²SCAN+rVV10 with PAW at 450 eV, in the DFT code. The learned potential PET-MAD searched for the face's reconstruction and the film's placing, and DFT relaxed the lowest that it found, with the ceramic's lower half held and the film's outer layers rigid. There is no dipole correction. Each material's crystal and surface energy, and an insulator's band edges, were calculated once beforehand, and aren't among this design's timed runs.", "check_against_measurements": {"summary": "The work of adhesion was compared with published wetting, mostly read at second hand (Harding 1970, Ogino 1973, Li 1992, Gladkikh 2015, and others). Nearly all is of liquid drops, whose works were divided by 0.78, the median ratio of the liquids' measured tensions to the calculated surface energies. On 46 pairs, changes were 0.73 J/m² off, against 0.84 for predicting none, but changes of substrate alone were no better than predicting none, and Fe, Co and Ni on silica came out about 1 J/m² too low. So the least change is supported only for a change of metal. A single contact angle, fitted to all pairs, does better, at 0.60. Pairs that reacted in the laboratory were left out, though some are allowed here, such as Ti on MgO. The angle was not scored, and the height and the barrier are unchecked. Three pairs that were found later, on Y₂O₃ and BaTiO₃, were missed by 0.4 to 0.6 J/m², and leave those figures nearly as they are. Only 16 of the listed crystals were compared, so the rest are unchecked, as are films of Sb, Bi and compounds.", "properties": {"work of adhesion": {"bar": "missed, with an error in a change of 0.73 J/m² where at most 0.45 was allowed, and 73% of signs right where 80% were needed", "least_change_taken_as_resolved": "0.8 J/m²"}}, "failed": {"a work of adhesion's change between two substrates": "an error in a change of 0.68 J/m², against a bar of 0.45 and 0.60 for predicting no change"}}, "known_limit": "The work to part is the strained film's, while the metal's surface energy is the unstrained one. The contact angle, the cap on the work of adhesion and any interface energy therefore mix the two, and may be biased where the strain changes the film's area by over 5%, as it does in this cell. The size of that bias wasn't calculated.", "work_of_adhesion_J_per_m2": 0.65, "work_to_part_J_per_m2": 0.65, "work_to_part_before_sides_relax_J_per_m2": 0.84, "work_to_part_by_PET_MAD_J_per_m2": 0.2, "given_back_as_sides_relax_J_per_m2": {"film": 0.05, "ceramic": 0.13}, "contact_angle_degrees": 122, "metal_surface_energy_J_per_m2": 1.39, "ceramic_surface_energy_mean_of_both_faces_J_per_m2": 1.74, "first_layer_above_highest_ceramic_atom_angstrom": 2.19, "first_layer_to_nearest_ceramic_atom": {"Au–O": {"least_angstrom": 2.34, "mean_angstrom": 2.71, "film_atoms": 8, "film_atoms_near_the_least": 5, "near_means_within_angstrom": 0.35}, "Au–Hf": {"least_angstrom": 3.15, "mean_angstrom": 3.47, "film_atoms": 8, "film_atoms_near_the_least": 5, "near_means_within_angstrom": 0.35}}, "in_the_top_angstrom_of_a_cell_of_the_bare_face": "1 O and 1 Hf", "area_angstrom2": 63.7, "film_principal_strains": [-0.0269, -0.0269], "angle_as_laid_between_film_shortest_in_plane_bond_and_face_shortest_repeat_degrees": 18.4, "k_mesh": [3, 3, 1], "electron_barrier_with_HSE06_edges_eV": 2.3, "ceramic_HSE06_gap_on_its_mesh_eV": 6.36, "barrier_range_over_the_middle_atoms_eV": 0.33, "barrier_definition": "The bulk's HSE06 conduction edge, lined up on the electrostatic potential at the slab's middle atoms, less the slab's r²SCAN+rVV10 Fermi level. The range is the span of those atoms' line-ups. That span is between single sites of a thin, relaxed slab, and isn't the mean's error. In 173 test designs the innermost atoms alone moved the mean by at most about 0.25 eV.", "bulk_HSE06_and_r2SCAN_edges_seconds_on_16_CPUs": 11, "structure_relaxed_by_PET_MAD": {"cell_angstrom": [[3.569, 7.137, 0.0], [-7.137, 3.569, 0.0], [0.0, 0.0, 29.671]], "elements": ["O", "O", "O", "O", "O", "Hf", "Hf", "Hf", "Hf", "Hf", "O", "O", "O", "O", "O", "O", "O", "O", "O", "O", "Hf", "Hf", "Hf", "Hf", "Hf", "O", "O", "O", "O", "O", "O", "O", "O", "O", "O", "Hf", "Hf", "Hf", "Hf", "Hf", "O", "O", "O", "O", "O", "O", "O", "O", "O", "O", "Hf", "Hf", "Hf", "Hf", "Hf", "O", "O", "O", "O", "O", "Au", "Au", "Au", "Au", "Au", "Au", "Au", "Au", "Au", "Au", "Au", "Au", "Au", "Au", "Au", "Au", "Au", "Au", "Au", "Au", "Au", "Au", "Au", "Au", "Au", "Au", "Au", "Au", "Au", "Au", "Au", "Au"], "positions_angstrom": [[-1.844, 3.571, 5.5], [-1.844, 7.14, 5.5], [-5.413, 3.571, 5.5], [1.724, 3.571, 5.5], [1.724, 7.14, 5.5], [-3.631, 3.571, 6.44], [-3.631, 7.139, 6.44], [3.506, 7.139, 6.44], [-0.062, 3.571, 6.44], [-0.062, 7.139, 6.44], [-3.628, 5.355, 7.374], [-3.628, 8.924, 7.374], [-0.059, 1.786, 7.374], [-0.059, 5.355, 7.374], [-0.059, 8.924, 7.374], [-1.828, 3.57, 8.092], [-1.828, 7.139, 8.092], [-5.396, 3.57, 8.092], [1.741, 3.57, 8.092], [1.741, 7.139, 8.092], [-1.78, 5.355, 9.068], [-1.78, 8.923, 9.068], [-5.349, 5.355, 9.068], [1.788, 5.355, 9.068], [-1.78, 1.786, 9.068], [-3.569, 5.353, 10.091], [-3.569, 8.922, 10.091], [-0.0, 1.784, 10.091], [-0.0, 5.353, 10.091], [-3.569, 1.784, 10.091], [-1.79, 3.567, 10.741], [-1.789, 7.134, 10.737], [-5.358, 3.568, 10.734], [1.782, 3.566, 10.732], [1.779, 7.138, 10.734], [-3.564, 3.564, 11.694], [-3.56, 7.127, 11.696], [-7.131, 3.569, 11.693], [0.011, 3.563, 11.69], [0.008, 7.134, 11.694], [-3.698, 5.343, 12.688], [-3.7, 8.917, 12.691], [-0.127, 1.783, 12.684], [-0.11, 5.347, 12.686], [-0.15, 8.918, 12.69], [-1.974, 3.563, 13.465], [-1.972, 7.121, 13.445], [-5.542, 3.568, 13.443], [1.601, 3.56, 13.442], [1.593, 7.146, 13.445], [-1.983, 5.348, 14.366], [-1.979, 8.916, 14.326], [-5.556, 5.349, 14.348], [1.58, 5.352, 14.326], [-1.994, 1.783, 14.368], [-3.762, 5.392, 15.296], [-3.759, 8.921, 15.306], [-0.196, 1.751, 15.292], [-0.172, 5.358, 15.298], [-0.216, 8.924, 15.302], [-4.708, 11.59, 17.775], [-3.756, 8.904, 17.732], [-8.211, 13.408, 17.787], [-7.35, 10.69, 17.808], [-6.441, 7.984, 17.773], [-1.997, 12.474, 17.818], [-9.986, 9.776, 17.76], [-5.541, 14.26, 17.745], [-3.77, 13.369, 19.948], [-2.878, 10.678, 19.924], [-7.333, 15.16, 19.951], [-6.445, 12.478, 19.948], [-5.538, 9.797, 19.915], [-4.659, 7.139, 19.914], [-9.139, 11.584, 19.913], [-8.228, 8.908, 19.939], [-4.658, 11.59, 22.121], [-3.766, 8.914, 22.121], [-8.226, 13.374, 22.121], [-7.334, 10.698, 22.121], [-6.442, 8.022, 22.121], [-1.981, 12.482, 22.121], [-10.011, 9.806, 22.121], [-5.55, 14.267, 22.121], [-3.766, 13.375, 24.171], [-2.873, 10.698, 24.171], [-7.334, 15.159, 24.171], [-6.442, 12.482, 24.171], [-5.55, 9.806, 24.171], [-4.658, 7.13, 24.171], [-9.118, 11.59, 24.171], [-8.226, 8.914, 24.171]]}, "structure_relaxed_by_DFT": {"cell_angstrom": [[3.569, 7.137, 0.0], [-7.137, 3.569, 0.0], [0.0, 0.0, 29.671]], "elements": ["O", "O", "O", "O", "O", "Hf", "Hf", "Hf", "Hf", "Hf", "O", "O", "O", "O", "O", "O", "O", "O", "O", "O", "Hf", "Hf", "Hf", "Hf", "Hf", "O", "O", "O", "O", "O", "O", "O", "O", "O", "O", "Hf", "Hf", "Hf", "Hf", "Hf", "O", "O", "O", "O", "O", "O", "O", "O", "O", "O", "Hf", "Hf", "Hf", "Hf", "Hf", "O", "O", "O", "O", "O", "Au", "Au", "Au", "Au", "Au", "Au", "Au", "Au", "Au", "Au", "Au", "Au", "Au", "Au", "Au", "Au", "Au", "Au", "Au", "Au", "Au", "Au", "Au", "Au", "Au", "Au", "Au", "Au", "Au", "Au", "Au", "Au"], "positions_angstrom": [[-1.844, 3.571, 5.5], [-1.844, 7.14, 5.5], [-5.413, 3.571, 5.5], [1.724, 3.571, 5.5], [1.724, 7.14, 5.5], [-3.631, 3.571, 6.44], [-3.631, 7.139, 6.44], [3.506, 7.139, 6.44], [-0.062, 3.571, 6.44], [-0.062, 7.139, 6.44], [-3.628, 5.355, 7.374], [-3.628, 8.924, 7.374], [-0.059, 1.786, 7.374], [-0.059, 5.355, 7.374], [-0.059, 8.924, 7.374], [-1.828, 3.57, 8.092], [-1.828, 7.139, 8.092], [-5.396, 3.57, 8.092], [1.741, 3.57, 8.092], [1.741, 7.139, 8.092], [-1.78, 5.355, 9.068], [-1.78, 8.923, 9.068], [-5.349, 5.355, 9.068], [1.788, 5.355, 9.068], [-1.78, 1.786, 9.068], [-3.569, 5.353, 10.091], [-3.569, 8.922, 10.091], [0.0, 1.784, 10.091], [0.0, 5.353, 10.091], [-3.569, 1.784, 10.091], [-1.788, 3.566, 10.731], [-1.785, 7.134, 10.717], [-5.356, 3.562, 10.702], [1.789, 3.572, 10.695], [1.778, 7.143, 10.716], [-3.578, 3.552, 11.703], [-3.562, 7.107, 11.705], [-7.133, 3.591, 11.696], [0.025, 3.582, 11.687], [0.005, 7.148, 11.708], [-3.701, 5.323, 12.658], [-3.649, 8.922, 12.658], [0.033, 1.807, 12.629], [-0.04, 5.365, 12.673], [-0.119, 8.917, 12.693], [-1.895, 3.554, 13.444], [-1.93, 7.073, 13.393], [-5.449, 3.546, 13.392], [1.681, 3.596, 13.377], [1.712, 7.215, 13.402], [-1.878, 5.313, 14.423], [-1.945, 8.884, 14.265], [-5.475, 5.357, 14.27], [1.686, 5.397, 14.259], [-1.968, 1.821, 14.464], [-3.705, 5.529, 15.21], [-3.696, 8.917, 15.246], [-0.099, 1.651, 15.188], [-0.031, 5.498, 15.249], [-0.244, 8.747, 15.272], [-4.715, 11.607, 17.475], [-3.762, 8.923, 17.582], [-8.217, 13.452, 17.499], [-7.327, 10.696, 17.539], [-6.426, 7.946, 17.491], [-1.973, 12.478, 17.541], [-9.946, 9.788, 17.485], [-5.528, 14.264, 17.09], [-3.786, 13.382, 19.636], [-2.858, 10.704, 19.637], [-7.303, 15.152, 19.639], [-6.426, 12.516, 19.604], [-5.552, 9.822, 19.628], [-4.663, 7.124, 19.632], [-9.103, 11.572, 19.624], [-8.23, 8.88, 19.597], [-4.653, 11.59, 21.775], [-3.761, 8.914, 21.775], [-8.221, 13.375, 21.775], [-7.329, 10.698, 21.775], [-6.437, 8.022, 21.775], [-1.976, 12.483, 21.775], [-10.006, 9.806, 21.775], [-5.545, 14.267, 21.775], [-3.76, 13.375, 23.825], [-2.868, 10.698, 23.825], [-7.329, 15.159, 23.825], [-6.437, 12.483, 23.825], [-5.545, 9.806, 23.825], [-4.653, 7.13, 23.825], [-9.113, 11.59, 23.825], [-8.221, 8.914, 23.825]]}, "run_times": ["search of a film's placings with PET-MAD (92 atoms): 62 s on 16 vCPUs (AMD EPYC).", "r²SCAN+rVV10 relaxation of a slab, 5 runs (32 to 92 atoms): 47 to 715 s each on 16 vCPUs (AMD EPYC, Intel Xeon).", "r²SCAN+rVV10 levels of a slab (92 atoms): 71 s on 16 vCPUs (AMD EPYC)."]}